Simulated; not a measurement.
{"formula": "Y2GeSe", "space_group": "R-3m", "property": "orbital make-up of the electronic states", "method": {"name": "r²SCAN+rVV10, with Löwdin's projections of the states", "program": "our DFT code", "known_error": "In our tests on 61 crystals, our DFT code and VASP agreed within 0.05 eV on a centre and 1 point on a share nine times in ten, but another choice of orbitals often changes a share by 10 to 60% of itself, and typically moves a centre by 0.1 eV, or by 0.3 for an early metal's d and 0.7 for a metal's p."}, "notes": ["Our DFT code projects the states on free atoms' orbitals, made orthogonal by Löwdin's method, and our own script averages over energy, so counts and shares are approximate.", "A shell's centre is the mean energy of the middle 80% of its filled states, over all its element's atoms, and its marks are the means around their 10% and 90% points. Its count includes its share of the bonds, so a formally empty shell has one too.", "Energies are from the Fermi level, and states are counted down to −17 eV. A shell may have gaps between its marks, so its centre is a mean and needn't be a level. Weight in a distant band can pull a mark far out, and the centre too.", "Densities of states are of both spins, and are converged to about 5%, except beside narrow peaks and in dips. Those at the Fermi level are averaged over about 0.1 eV, so beside a steep edge they take in its tail.", "The rest of the states lies in shells that aren't named, such as most elements' outer s, or in no orbital, as between the atoms. Most metals' empty p shells aren't projected on, so their neighbours' counts and shares take in part of that weight.", "The d shell of Y is wide enough to take in part of the neighbours' states, so its weight in the filled states and at the Fermi level can be too high.", "These states are calculated without spin–orbit coupling, which would split Se 4p."], "values": {"filled_shells": {"Y 4d": {"electrons_per_atom": 2.0, "centre_eV": null, "lower_mark_eV": null, "upper_mark_eV": -0.6}, "Ge 4s": {"electrons_per_atom": 1.4, "centre_eV": -7.83, "lower_mark_eV": -8.3, "upper_mark_eV": -6.8}, "Ge 4p": {"electrons_per_atom": 3.3, "centre_eV": -1.37, "lower_mark_eV": -2.7, "upper_mark_eV": -0.5}, "Se 4p": {"electrons_per_atom": 4.7, "centre_eV": -4.06, "lower_mark_eV": -4.9, "upper_mark_eV": -2.9}}, "states_at_the_fermi_level_per_eV_per_atom": 0.13, "mean_states_per_eV_per_atom_in_ranges_from_the_fermi_level": {"−1.5 to 0 eV": 0.66, "−0.3 to 0 eV": 0.17, "0 to 0.3 eV": 0.12, "0 to 1.5 eV": 0.24}, "shares_at_the_fermi_level_percent": {"Y 4d": 57, "Ge 4p": 33, "Se 4p": 8, "the rest": 2}, "states_at_the_fermi_level_per_eV_per_atom_of_its_element": {"Y 4d": 0.15, "Ge 4s": 0.0, "Ge 4p": 0.17, "Se 4p": 0.041}}, "structure": {"cell": {"a": 4.113, "c": 20.314}, "sites": [["Y", "6c", 0, 0, 0.2547], ["Ge", "3a", 0, 0, 0], ["Se", "3b", 0, 0, 0.5]], "relaxed_in": "r²SCAN+rVV10", "starting_structure": "a calculated one from the Alexandria database"}, "ground_state": {"method": "r²SCAN+rVV10", "program": "our DFT code", "energy_above_hull_meV_per_atom": 19, "magnetic_order": "none"}, "notes_on_the_results": {"notes": ["Part of Y 4d lies far down, among the s bands, which pull its lower mark down to −8.1 eV, and can pull its centre too, which comes out at −2.61 eV, so neither is given as a value.", "Within 1.5 eV of the Fermi level the density of states, per eV and atom and averaged over about 0.1 eV, is highest (1.01) at −1.25 eV. It stays above half of that from −2.18 to −0.38 eV, which reaches beyond those 1.5 eV. Within 1.5 eV of the Fermi level it is lowest (0.12) at +0.10 eV.", "The remaining notes are on the crystal's structure and ground state.", "The crystal lies 19 meV per atom above another structure of this formula, one built by analogy with a form of Y₂GeS, in space group I4_1/amd."]}, "run_times": {"this_property": ["Our DFT code, r²SCAN+rVV10 single point with density of states (4 atoms, 10×10×10 k-mesh, 19×19×19 k-mesh for the density of states): 15 s on 16 vCPUs (AMD EPYC)."]}}